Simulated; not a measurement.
{"formula": "Cs2UF6", "space_group": "Immm", "property": "band gap", "method": {"name": "HSE06, without phonons or spin–orbit coupling", "program": "dft", "known_error": "We have no test on such magnets, and in our tests on four magnetic dioxides of actinides HSE06 missed the measured gap by 0.3 eV on average."}, "notes": ["Spin–orbit coupling, which is left out, splits a partly filled f shell, and may change this gap markedly.", "Coordinates of k are in the reciprocal axes of the conventional cell.", "The remaining notes are on the crystal's structure and ground state.", "The ground state's moments on uranium are the spins alone, without the orbital moments that spin–orbit coupling brings. The real moments on uranium, and their order, may be quite different, or they may vanish.", "r²SCAN+U can choose the wrong magnetic order, or give one to a crystal that really has none."], "caution": "The crystal's structure or ground state is in some doubt; see the notes after the results.", "values": {"band_gap_eV": 3.53, "gap_type": "direct", "valence_top_at": "zone-boundary point k = (0, 0, 1)", "conduction_bottom_at": "zone-boundary point k = (0, 0, 1)", "least_direct_gap_eV": 3.53, "band_gap_with_spin_orbit_eV": null, "sizes_of_the_largest_moments_within_atomic_spheres_μB": {"U": 1.69}}, "structure": {"cell": {"a": 4.186, "b": 6.902, "c": 13.223}, "sites": [["Cs", "4i", 0, 0, 0.3357], ["U", "2a", 0, 0, 0], ["F", "4h", 0, 0.3221, 0.5], ["F", "8l", 0, 0.2019, 0.1299]], "relaxed_in": "r²SCAN+U (U = 1 eV on uranium)", "starting_structure": "a guess, made by putting other elements into another crystal's structure, and relaxing or resizing it with learned potentials"}, "ground_state": {"method": "r²SCAN+U", "program": "dft", "energy_above_hull_meV_per_atom": 8, "band_gap_eV": 1.98, "band_gap_with_spin_orbit_eV": 1.76, "magnetic_order": "ferromagnetic", "kind_of_order_is_decided_in_this_method": false}, "notes_on_the_results": {"notes": ["Both edges belong to the majority spin.", "The valence bands are as high at the zone-boundary point k = (0, 0.5, 0.5), to within 0.01 eV.", "HSE06 with spin–orbit coupling isn't set up here for magnets. The change that the coupling makes in r²SCAN+U would leave a gap of 3.31 eV, but what it does to this partly filled shell there needn't hold in HSE06.", "The remaining notes are on the crystal's structure and ground state.", "The crystal lies 8 meV per atom above another structure of this formula, one built by analogy with a form of Rb₂UF₆, in space group Cmcm.", "The magnetic order is undecided, since the lowest states are too close to rank with confidence."]}, "run_times": {"this_property": ["HSE06 single point with band energies, 2 runs (9 atoms, 45 k-points, bands at 6 k-points, spin-polarised): 72 s to 3.5 min each on 16 vCPUs.", "PBEsol+U single point, 2 runs (9 atoms, 16 k-points, spin-polarised): 7 to 13 s each on 4 vCPUs (Intel Xeon).", "PBEsol+U search for the lowest filling of the orbitals (9 atoms, 16 k-points, spin-polarised, light settings): 20 s on 4 vCPUs (Intel Xeon).", "Together these used 78 vCPU-minutes."]}}